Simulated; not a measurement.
{"fragment": "AlH3", "formula": "AlH3", "face": "Al₃Ti(110)", "about": "Part of a network of reactions for the thermal atomic layer deposition of Al3Ti on itself. The slab was cut from the crystal at rev-vdW-DF2's lattice (a = 3.833, c = 8.610 Å), and is 8.1 Å thick, with its lowest 57% of atoms held and Al outermost. In rev-vdW-DF2 it had the lowest surface energy of 23 endings of 9 low-index faces that aren't polar, each in its smallest cell, at chemical potentials midway between those of the film's equilibria with its two neighbouring solids. In rev-vdW-DF2's tests of this slab with Cl, CO and an adatom, a finer k-mesh than the energies' moved an energy of adsorption by up to 0.03 eV (1.9%), a wider cell (where the site was the same) by 0.007 eV (0.5%), and more held layers by 0.07 eV (4.5%), where the percentages are of those energies' mean size.", "method": "Plane-wave PAW DFT. rev-vdW-DF2 made the structures and vibrations, from starts that learned potentials proposed, and r²SCAN+rVV10, optB88-vdW and RPBE are single points on those structures. optB88-vdW is close kin to rev-vdW-DF2, so their agreement shows little, and RPBE has no dispersion, so it binds large fragments too weakly. A star marks what is adsorbed. Each fragment is alone in its cell on a clean face, where a film that grows is crowded and rough. Energies are electronic, with no zero-point energy unless they say so. The slab is Al66Ti18, with its lowest 48 atoms held, in a cell of 1.40 nm² by 25 Å, with a dipole correction. Its k-mesh is 2×2 shifted for structures and 3×3 shifted for energies, which are extrapolated from a Gaussian smearing of 0.2 eV. Each energy had a search for lower electronic states. rev-vdW-DF2's also tested for a magnet, and the other methods have spin only where it found one. Free molecules and solids were relaxed in rev-vdW-DF2 too, in cells and meshes of their own, and each method has one cutoff for them and the slab. Atoms count as bonded within 1.22 times the sum of their covalent radii plus 0.1 Å, and hollows of different stacking aren't told apart. Wavenumbers are with the slab held still, so by the reduced mass the stretch of a bond to one of its atoms is too low, by up to about half where that atom is much the lighter.", "search": "The learned potential PET-MAD relaxed 32 starts, which were made by docking it at random sites. It then tried 16 changes to the lowest. Another learned potential relaxed 96 more starts. DFT relaxed 5 of the proposed structures.", "known_errors": ["Against 9 binding energies of H, O and small molecules on Ru, Rh and Ir, derived from measurements, the mean absolute error was 0.33 eV (29% of the mean size) in rev-vdW-DF2, 0.49 (43%) in r²SCAN+rVV10, 0.33 (29%) in optB88-vdW and 0.29 (25%) in RPBE. In rev-vdW-DF2, all of them were too strong. RPBE's error is mostly that of NH₃ and two alkanes, which it binds too weakly or not at all. In rev-vdW-DF2, 7 differences between them of over 0.2 eV (0.61 on average) were 25% off, and 100% had the right sign. So rev-vdW-DF2 missed our pass mark (0.2 eV and 25%, with differences under 50% off and 85% right in sign). Trends between faces are barely tested. No measured case had a halogen, a precursor or a large ligand, or was on Mo or a compound.", "In all 26 whole reactions that were checked against tabulated enthalpies (of metal halides, carbonyls and RuO₄), all four methods put the way from the gaseous precursor to the film too far uphill, by a mean 1.6 to 1.9 eV a molecule (47% to 57% of the mean size). Their spread doesn't show this error, and how it's shared among the steps is unknown.", "A random 75 early fragments were searched again, about three times as hard and from another seed. In rev-vdW-DF2 that found a state over 0.1 eV lower (3% of a mean formation energy) in 6 of them, by at most 0.8 eV. The larger ones among them had had about 50 to 65 starts on PET-MAD, where later ones have 112."], "first_starts_that_became_something_else_on_PET-MAD": {"AlH2* + H*": 4, "AlH* + 2 H*": 1}, "adsorption_energy_eV": {"reaction": "AlH3(g) → AlH3*", "rev-vdW-DF2": -1.94, "r²SCAN+rVV10": -2.2, "optB88-vdW": -1.87, "RPBE": -1.57, "range": "0.63 eV, 33% of their mean size (0.33 eV without RPBE)", "signs": "agree"}, "formation_energy_eV": {"reaction": "Al(solid) + 1.5 H2(g) → AlH3*", "rev-vdW-DF2": -0.56, "r²SCAN+rVV10": -0.66, "optB88-vdW": -0.66, "RPBE": -0.27, "range": "0.39 eV, 73% of their mean size (0.10 eV without RPBE)", "signs": "agree"}, "desorption": {"about": "Whole, by detailed balance with an ideal gas, assuming that every collision sticks with no barrier, on 15 sites a nm². It may react sooner. The adsorbate's atoms vibrate harmonically on a rigid slab, with imaginary modes and those under 50 cm⁻¹ raised to that, which understates the entropy of what is loosely bound.", "°C": [200, 300, 400], "rev-vdW-DF2_zero_point_change_on_adsorbing_eV": 0.08, "free_energy_of_adsorption_at_10_Pa_eV": {"rev-vdW-DF2": [-0.7, -0.45, -0.21], "r²SCAN+rVV10": [-0.97, -0.72, -0.48], "optB88-vdW": [-0.63, -0.38, -0.14], "RPBE": [-0.33, -0.08, 0.16]}, "log10_rate_constant_per_s": {"rev-vdW-DF2": [-3.3, 0.1, 2.5], "r²SCAN+rVV10": [-6.1, -2.2, 0.5], "optB88-vdW": [-2.5, 0.8, 3.1], "RPBE": [0.6, 3.4, 5.3], "range": [6.7, 5.6, 4.8], "range_without_RPBE": [3.6, 3.0, 2.6]}}, "in_rev-vdW-DF2": {"bonded": "Al to 2 Al and 1 Ti; H to 1 Al (×2)", "bonds_to_the_slab_Å": {"Al1–Al(s)": [2.64, 2.64], "Al1–Ti(s)": [2.79], "H2–Al(s)": [1.73], "H4–Al(s)": [1.73]}, "own_bonds_Å": {"Al1–H2": 1.81, "Al1–H3": 1.59, "Al1–H4": 1.81}, "bader_charge_e": -1.1, "bader_charges_e": {"Al1": 1.29, "H2": -0.85, "H3": -0.69, "H4": -0.85}, "work_function_eV": {"clean": 4.3, "with_it": 4.54}, "d_band_centre_of_the_bonded_atoms_when_clean_eV": 1.23, "largest_move_of_a_slab_atom_Å": 0.12, "wavenumbers_cm-1": "158 169 258 358 451 502 638 1090 1108 1317 1364 1830", "poses_and_their_eV_above_it_on_the_structures_mesh": [["Al to 2 Al and 1 Ti; H to 1 Al (×2)", 0.0], ["Al to 4 Al and 1 Ti; H to 1 Al (×2)", 0.03], ["Al to 3 Al and 1 Ti; H to 1 Al; H to 1 Ti", 0.27], ["Al to 3 Al; H to 1 Al (×2)", 0.64]], "structure_Å": "Al1 0.00 0.00 1.46; H2 -1.22 -1.31 1.75; H3 0.00 0.75 2.87; H4 1.22 -1.31 1.75; Ti(s) 0.00 0.44 -1.29; Al(s) -1.43 -1.75 0.09; Al(s) 1.43 -1.74 0.09"}, "run_times": ["a search for a fragment's poses with the learned potential PET-MAD (88 atoms): 220 s on 16 vCPUs (Intel Xeon).", "relaxations with a learned potential, and not DFT (88 atoms): 15 s on one shared H100.", "rev-vdW-DF2 relaxation of a slab, 6 runs (84 to 88 atoms): 22 to 77 s each on 16 vCPUs (AMD EPYC).", "rev-vdW-DF2 single point on a slab, with a search for lower electronic states, 4 runs (84 to 88 atoms): 16 to 407 s each on 16 vCPUs (AMD EPYC, Intel Xeon).", "r²SCAN+rVV10 single point on a slab, with a search for lower electronic states, 2 runs (84 to 88 atoms): 87 to 105 s each on 16 vCPUs (AMD EPYC).", "optB88-vdW single point on a slab, with a search for lower electronic states, 2 runs (84 to 88 atoms): 23 to 35 s each on 16 vCPUs (AMD EPYC).", "RPBE single point on a slab, with a search for lower electronic states, 2 runs (84 to 88 atoms): 21 to 26 s each on 16 vCPUs (AMD EPYC).", "rev-vdW-DF2 force constants of an adsorbate by finite differences in the DFT code (88 atoms): 334 s on 16 vCPUs (AMD EPYC)."]}